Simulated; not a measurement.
{"formula": "YTa6C3S6", "space_group": "C2/m", "property": "surface energy and work function", "of": {"face": "(0 0 1)", "termination": "half a plane of Y, with 3 S at 1.87 Å beneath it as cut"}, "method": {"name": "r²SCAN on a slab", "program": "dft", "known_error": "In our r²SCAN tests, work functions were 0.2 eV too low on average and up to 0.7 (37 faces of 16 crystals), and five elements' mean surface energies within 21% of measurement; compounds' are untested."}, "notes": ["The surface stress is rough: in our test on one face of a metal, it went from 0.8 to 1.9 N/m with the mesh and the thickness.", "The cut leaves half of one plane on each side, and a face that ends in a whole plane can have very different values.", "The cut breaks 10.4 Y–S (2.70 Å) bonds per nm², for the two new faces together.", "The slab is bare and stoichiometric. A learned potential (PET-OMat) chose its cut and starting positions, from which r²SCAN relaxed it. A reconstruction may have been missed, and no other thickness was tried.", "The values leave out spin–orbit coupling."], "values": {"surface_energy_J_per_m2": 1.0, "work_function_eV": 2.61, "tensile_surface_stress_averaged_over_directions_N_per_m": 0.6, "outer_atoms_move_out_from_slab_middle_A": {"Y": -0.29}}, "structure": {"cell": {"a": 5.779, "b": 10.008, "c": 9.464, "beta": 101.73}, "sites": [["Y", "2a", 0, 0, 0], ["Ta", "4i", 0.1272, 0, 0.3808], ["Ta", "8j", 0.1267, 0.3333, 0.3801], ["C", "2d", 0, 0.5, 0.5], ["C", "4h", 0, 0.1671, 0.5], ["S", "4i", 0.2709, 0, 0.7985], ["S", "8j", 0.2362, 0.169, 0.2016]], "relaxed_in": "r²SCAN", "starting_structure": "a guess, made by putting other elements into another crystal's structure, and relaxing or resizing it with learned potentials", "slab": {"atoms": 64, "thickness_A": 18.5, "surface_cell": {"a": 5.78, "b": 10.01, "gamma": 90.0}}}, "ground_state": {"method": "r²SCAN", "program": "dft", "energy_above_hull_meV_per_atom": 9, "magnetic_order": "none"}, "run_times": {"this_property": ["The learned potential PET-OMat, first guess at the structure, which DFT may not use (16 atoms): 11 s on 4 vCPUs (AMD EPYC).", "The learned potential PET-OMat, screening and relaxations of candidate slabs, 3 runs (at most 112 atoms): from 56 s (1 face) to 4.5 min (16 faces) on 16 vCPUs (Intel Xeon), summing to 6.7 min.", "r²SCAN relaxation in a fixed cell, 3 runs (cell with vacuum): from 37 s (48 atoms, 28 k-points, 7 steps) to 3.2 min (64 atoms, 28 k-points, 6 steps) on 16 vCPUs, summing to 5.6 min.", "r²SCAN single point, 6 runs: from 29 s (16 atoms, 780 k-points) to 4.8 min (64 atoms, 60 k-points, cell with vacuum) on 16 vCPUs, summing to 10 min.", "Together these used 6.0 vCPU-hours.", "These runs were for 3 cuts of its faces together."]}}